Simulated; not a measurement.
{"formula": "Rb2PdBr2Cl2", "space_group": "Pmm2", "property": "orbital make-up of the electronic states", "method": {"name": "r²SCAN+rVV10, with Löwdin's projections of the states", "program": "our DFT code", "known_error": "In our tests on 61 crystals, our DFT code and VASP agreed within 0.05 eV on a centre and 1 point on a share nine times in ten, but another choice of orbitals often changes a share by 10 to 60% of itself, and typically moves a centre by 0.1 eV, or by 0.3 for an early metal's d and 0.7 for a metal's p."}, "notes": ["Our DFT code projects the states on free atoms' orbitals, made orthogonal by Löwdin's method, and our own script averages over energy, so counts and shares are approximate.", "A shell's centre is the mean energy of the middle 80% of its filled states, over all its element's atoms, and its marks are the means around their 10% and 90% points. Its count includes its share of the bonds, so a formally empty shell has one too.", "Energies are from the valence-band top, and states are counted down to −12 eV, or −17 for Rb 4p, Br 4p and Cl 3p. A shell may have gaps between its marks, so its centre is a mean and needn't be a level. Weight in a distant band can pull a mark far out, and the centre too.", "The shares of the highest filled and the lowest empty state are means over any states that are degenerate with them. Those within 0.3 eV can differ, since a flatter band nearby can outweigh that state.", "The rest of the states lies in shells that aren't named, such as most elements' outer s, or in no orbital, as between the atoms. Most metals' empty p shells aren't projected on, so their neighbours' counts and shares take in part of that weight.", "These states are calculated without spin–orbit coupling, which would split Br 4p and Rb 4p.", "The remaining notes are on the crystal's structure and ground state.", "In our tests on compounds of Rh, Ir, Pd, Pt or Au with oxygen or a halogen, the gap in r²SCAN+rVV10 was typically 30 to 50% narrower than HSE06's, which may itself be too wide."], "structure": {"cell": {"a": 4.348, "b": 7.353, "c": 7.343}, "sites": [["Rb", "1a", 0, 0, 0], ["Rb", "1b", 0, 0.5, 0.459], ["Pd", "1c", 0.5, 0, 0.4817], ["Br", "2h", 0.5, 0.2353, 0.7164], ["Cl", "2h", 0.5, 0.2245, 0.2565]], "relaxed_in": "r²SCAN+rVV10", "starting_structure": "a calculated one from the Open Quantum Materials Database"}, "values": {"filled_shells": {"Rb 4p": {"electrons_per_atom": 6.0, "centre_eV": -9.34, "lower_mark_eV": -9.4, "upper_mark_eV": -9.3}, "Pd 4d": {"electrons_per_atom": 8.8, "centre_eV": -1.42, "lower_mark_eV": -3.9, "upper_mark_eV": -0.1}, "Br 4p": {"electrons_per_atom": 5.5, "centre_eV": -1.71, "lower_mark_eV": -3.4, "upper_mark_eV": -0.3}, "Cl 3p": {"electrons_per_atom": 5.6, "centre_eV": -2.28, "lower_mark_eV": -3.9, "upper_mark_eV": -0.8}}, "shares_within_0.3_eV_of_the_valence_band_top_percent": {"Pd 4d": 61, "Br 4p": 24, "Cl 3p": 13, "the rest": 3}, "shares_within_0.3_eV_of_the_conduction_band_bottom_percent": {"Pd 4d": 45, "Br 4p": 27, "Cl 3p": 22, "the rest": 6}, "shares_of_the_highest_filled_state_percent": {"Pd 4d": 50, "Br 4p": 37, "Cl 3p": 12, "the rest": 1}, "shares_of_the_lowest_empty_state_percent": {"Pd 4d": 46, "Br 4p": 25, "Cl 3p": 21, "the rest": 8}}, "ground_state": {"method": "r²SCAN+rVV10", "program": "our DFT code", "energy_above_hull_meV_per_atom": 1, "magnetic_order": "none"}, "notes_on_the_results": {"notes": ["The highest energy at which Rb 4p holds most of the states is −9.21 eV, and the next band begins 4.95 eV above that."]}, "run_times": {"this_property": ["Our DFT code, r²SCAN+rVV10 single point with density of states (7 atoms, 96 k-points, 832-point k-mesh for the density of states): 39 s on 16 vCPUs (Intel Xeon)."]}}